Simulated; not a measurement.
{"formula": "C10H15N3O8", "space_group": "P1", "property": "spin–orbit splittings at the band edges", "method": {"name": "r²SCAN with spin–orbit coupling", "program": "dft", "known_error": "In our tests on 11 semiconductors with no atom heavier than tellurium, r²SCAN's split-off energies were typically 5% under the measured ones (in Carrier and Wei, arXiv:cond-mat/0403409), while its gaps are usually too narrow, and its spin splittings have had only one test against measurement (Sakano et al., arXiv:1205.3005)."}, "notes": ["The bands, and so the gap, were made self-consistent with spin–orbit coupling, with no atom moved.", "Coordinates of k are in the reciprocal axes of the conventional cell.", "The remaining notes are on the crystal's structure and ground state.", "In a crystal of molecules, the gap in r²SCAN+rVV10 was typically 35 to 45% narrower than by G₀W₀ in our tests."], "values": {"r²SCAN_gap_without_the_coupling_eV": 4.7, "r²SCAN_gap_with_the_coupling_eV": 4.7, "valence_top_at": "zone-boundary point k = (0.5, 0.5, 0.5)", "conduction_bottom_at": "zone-boundary point k = (0.5, 0.5, 0.5)", "valence_spin_splitting_meV": 0, "valence_spin_splitting_coefficient_α_eV_Å": "under 0.05", "conduction_spin_splitting_meV": 0, "conduction_spin_splitting_coefficient_α_eV_Å": "under 0.05"}, "structure": {"cell": {"a": 5.199, "b": 7.636, "c": 8.178, "alpha": 71.05, "beta": 76.94, "gamma": 80.51}, "sites": [["C", "1a", 0, 0, 0], ["C", "1a", 0.0265, 0.0727, 0.1501], ["C", "1a", 0.5199, 0.4144, 0.2788], ["C", "1a", 0.5498, 0.1104, 0.333], ["C", "1a", 0.7328, 0.3396, 0.6309], ["C", "1a", 0.7794, 0.1713, 0.2237], ["C", "1a", 0.7991, 0.5409, 0.5776], ["C", "1a", 0.8457, 0.5731, 0.7451], ["C", "1a", 0.8764, 0.815, 0.0774], ["C", "1a", 0.9456, 0.7633, 0.6931], ["H", "1a", 0.0984, 0.9558, 0.2541], ["H", "1a", 0.1791, 0.1695, 0.0983], ["H", "1a", 0.2019, 0.4385, 0.765], ["H", "1a", 0.2072, 0.2642, 0.4451], ["H", "1a", 0.2663, 0.9039, 0.8079], ["H", "1a", 0.3486, 0.0989, 0.8276], ["H", "1a", 0.4, 0.8972, 0.9794], ["H", "1a", 0.4517, 0.5562, 0.2756], ["H", "1a", 0.4877, 0.9726, 0.3921], ["H", "1a", 0.6251, 0.6331, 0.5359], ["H", "1a", 0.6542, 0.5729, 0.8346], ["H", "1a", 0.8235, 1.0296, 0.6306], ["H", "1a", 0.8896, 0.4544, 0.1219], ["H", "1a", 0.8795, 0.1023, 0.9135], ["H", "1a", 0.9983, 0.5945, 0.3326], ["O", "1a", 0.0201, 0.4324, 0.8319], ["O", "1a", 0.0355, 0.6688, 0.0993], ["O", "1a", 0.0317, 0.5775, 0.4502], ["O", "1a", 0.1802, 0.784, 0.6729], ["O", "1a", 0.516, 0.3019, 0.731], ["O", "1a", 0.6291, 0.8231, 0.1219], ["O", "1a", 0.7541, 0.8993, 0.6714], ["O", "1a", 0.9035, 0.2226, 0.5753], ["N", "1a", 0.2694, 0.9732, 0.8966], ["N", "1a", 0.3931, 0.2637, 0.3644], ["N", "1a", 0.7523, 0.3613, 0.1924]], "relaxed_in": "r²SCAN+rVV10", "starting_structure": "a measured one from the Crystallography Open Database"}, "ground_state": {"method": "r²SCAN+rVV10", "program": "dft", "energy_above_hull_meV_per_atom": 161, "magnetic_order": "none"}, "notes_on_the_results": {"notes": ["Without the coupling, neither edge is a threefold level that lies clear of the other bands, so no split-off energy is given.", "Spins at the valence edge: the band's two branches lie within 1 meV of each other. Near the zone-boundary point k = (0.5, 0.5, 0.5) they have no splitting that is linear in k, or one with a coefficient under 0.05 eV Å. The fit gives about 0.005, which is too small to be resolved here.", "Spins at the conduction edge: the band's two branches lie within 1 meV of each other. Near the zone-boundary point k = (0.5, 0.5, 0.5) they have no splitting that is linear in k, or one with a coefficient under 0.05 eV Å.", "The remaining notes are on the crystal's structure and ground state.", "Its volume ends 6% smaller than in the measured structure from which it began. The calculation leaves out thermal and zero-point expansion."]}, "run_times": {"this_property": ["r²SCAN single point, 2 runs (36 atoms): 7 s (36 k-points) and 23 s (140 k-points) on 16 vCPUs (AMD EPYC).", "r²SCAN single point with band energies, 2 runs (36 atoms, 36 k-points): 9 s (bands at 7 k-points) and 20 s (bands at 102 k-points) on 16 vCPUs (AMD EPYC).", "r²SCAN+SOC single point with band energies (36 atoms, 36 k-points, with a search for the band edges over many further k-points): 58 s on 16 vCPUs (AMD EPYC).", "Together these used 31 vCPU-minutes."]}}